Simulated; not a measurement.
{"formula": "NpBeP", "space_group": "P6_3/mmc", "property": "Bader charges", "method": {"name": "r²SCAN, with Bader's analysis of the density", "program": "our DFT code", "known_error": "In our tests on over 100 crystals, our DFT code's and VASP's mean charges of an element differed by 0.01 e in the median, and by about 0.3 e at most, in perchlorates, where our DFT code's match a calculation with all the electrons."}, "notes": ["A Bader charge is not an oxidation state: in a salt it's usually smaller, and in an alloy it also counts how the atoms share the space.", "Our own script averages the atoms' charges, and gives any maximum of the density on a bond between two like atoms of a non-metal or metalloid to those atoms.", "Electrons between the atoms, as in an electride, count as an atom's unless the density has a maximum there.", "The values leave out spin–orbit coupling.", "The remaining notes are on the crystal's structure and ground state.", "A partly filled 5f shell has several states in r²SCAN, and a calculation can end in one that is up to 0.1 eV per atom above the lowest, with another gap and another ranking of the magnetic orders. In our tests, r²SCAN's volumes for metals with moments on uranium, plutonium or americium ran from 6% too small to 15% too large.", "The ground state's moments on neptunium are the spins alone, without the orbital moments that spin–orbit coupling brings. The real moments on neptunium, and their order, may be quite different, and in many such metals they vanish.", "DFT can miss strong correlation in the 5f bands of neptunium, so the real states at the Fermi level may be quite different.", "r²SCAN can give a metal moments that are too large, or that the real one lacks, and can choose the wrong order."], "caution": "The crystal's structure or ground state is in some doubt; see the notes after the results.", "values": {"mean_charges_e": {"Np": 1.22, "Be": 1.22, "P": -2.43}, "mean_basin_volumes_Å3": {"Np": 21.3, "Be": 4.2, "P": 24.4}}, "structure": {"cell": {"a": 3.708, "c": 8.37}, "sites": [["Np", "2a", 0, 0, 0], ["Be", "2c", "1/3", "2/3", 0.25], ["P", "2d", "1/3", "2/3", 0.75]], "relaxed_in": "r²SCAN", "starting_structure": "a calculated one from the Open Quantum Materials Database"}, "ground_state": {"method": "r²SCAN", "program": "our DFT code", "energy_above_hull_meV_per_atom": 35, "magnetic_order": "antiferromagnetic"}, "notes_on_the_results": {"notes": ["The remaining notes are on the crystal's structure and ground state.", "In its magnetic order, a distortion strains the crystal by up to 0.6%, which is averaged out in the structure that is given."]}, "run_times": {"this_property": ["Our DFT code, r²SCAN single point with Bader charges (12 atoms, 576 k-points, spin-polarised): 2.8 min on 16 vCPUs (Intel Xeon)."]}}